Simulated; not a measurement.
{"material": "amorphous Ti₀.₈Ta₀.₂O₂.₁ on 4H-SiC", "family": "amorphous insulators on GaN and silicon carbide", "design": {"channel": "4H-SiC", "host": "Ti", "guest": "Ta", "share": 0.2, "nitrogen": 0}, "what": "one periodic stack of amorphous Ti₀.₈Ta₀.₂O₂.₁ and 4H-SiC(0001), with two interfaces", "formula": "Ta6Ti24C120H24O75Si120", "method": "Quenched from the melt with the learned potential PET-MAD, and partly relaxed in r²SCAN with the channel's inner planes held. The barriers use this stack's line-up, HSE06 edges for the channel, and dielectric-dependent PBE0 edges for the vibrating glass. The channel is two mirrored halves, whose backs are capped with hydrogen and face each other across a gap.", "check_against_measurements": {"summary": "Barriers for holes were compared with 18 photoemission values from three groups, mostly of simple oxides on GaN. A change of insulator within one group's values was 0.63 eV off, against 1.03 eV for predicting no change, but among the metal oxides alone it was hardly better than predicting no change. Barriers for electrons failed the same check (1.6 eV off, no better than no change), and oxynitrides, the interface's own dipole and the other properties are unchecked.", "properties": {"barrier for holes": {"bar": "missed, with an error in a change of 0.63 eV, where 0.5 was allowed and predicting no change gives 1.03", "least_change_taken_as_resolved": "0.65 eV"}}, "failed": {"barrier for electrons": "an error in a change of 1.63 eV, against a bar of 0.50 and 1.60 for predicting no change"}}, "known_limit": "Against 12 measured cases on GaN and SiC, ten of this method's conduction edges were within about 0.8 eV, as often high as low. MgO's was about 3 eV too low, and that of an oxide of Al and Ti 1.5 eV too high. So a change in the barrier for electrons between insulators was no better than predicting none.", "caveats": ["By our own rule, a cell is partly crystallised if its cations' strongest Bragg peak is over half a perfect crystal's. Glassy ones have 0.15 to 0.4 of it, and some lie between.", "The hybrid's gaps of these glasses can miss those of real films by about 2 eV either way. Silica's is 9.9 eV against a measured 8.9 (Afanas'ev and Stesmans, 2000), and MgO's barriers on GaN are 2.3 eV for holes and 0.1 for electrons, against a measured 1.2 and 2.8 (Supardan and colleagues, 2019)."], "quench_ps": 13.8, "partly_crystallised": false, "strongest_bragg_peak_of_the_cations": 0.238, "barriers_ev": {"electrons": -0.148, "holes": 1.875}, "r2scan_gap_at_one_k_point_ev": 2.123, "largest_force_left_ev_angstrom": 0.073, "structure_from_learned_potential": {"lattice_angstrom": [[9.228, 5.328, 0.0], [-9.228, 5.328, 0.0], [0.0, 0.0, 43.513]], "sites_fractional": [["Si", 0.0024, 0.5061, 0.6321], ["Si", 0.1673, 0.8354, 0.6287], ["Si", 0.0017, 0.0051, 0.6322], ["Si", 0.1635, 0.3346, 0.6281], ["Si", 0.3283, 0.6654, 0.6278], ["Si", 0.3301, 0.1667, 0.6292], ["Si", 0.4966, 0.4998, 0.6283], ["Si", 0.6603, 0.8315, 0.6312], ["Si", 0.495, 0.0021, 0.6285], ["Si", 0.661, 0.3313, 0.6309], ["Si", 0.8339, 0.6735, 0.6299], ["Si", 0.828, 0.1684, 0.6321], ["C", 0.1641, 0.6676, 0.6145], ["C", 0.33, 0.0015, 0.614], ["C", 0.1644, 0.1677, 0.6151], ["C", 0.3306, 0.5003, 0.614], ["C", 0.4971, 0.8343, 0.6155], ["C", 0.4978, 0.3339, 0.6152], ["C", 0.665, 0.6683, 0.6154], ["C", 0.8305, 0.0003, 0.6181], ["C", 0.6648, 0.168, 0.6153], ["C", 0.8315, 0.5016, 0.6179], ["C", 0.001, 0.8385, 0.6158], ["C", 0.9952, 0.3353, 0.6165], ["Si", 0.1659, 0.6665, 0.5716], ["Si", 0.3326, 0.0002, 0.5714], ["Si", 0.166, 0.1662, 0.5719], ["Si", 0.3328, 0.4998, 0.5713], ["Si", 0.4998, 0.8336, 0.572], ["Si", 0.4997, 0.3332, 0.5719], ["Si", 0.6667, 0.6673, 0.572], ["Si", 0.8329, 0.0001, 0.5732], ["Si", 0.6668, 0.1672, 0.5721], ["Si", 0.8331, 0.5001, 0.573], ["Si", 0.0003, 0.8349, 0.5722], ["Si", 0.9985, 0.3337, 0.5726], ["C", 0.1667, 0.5, 0.5576], ["C", 0.3333, 0.8333, 0.5576], ["C", 0.1667, 1.0, 0.5576], ["C", 0.3333, 0.3333, 0.5576], ["C", 0.5, 0.6667, 0.5576], ["C", 0.5, 0.1667, 0.5576], ["C", 0.6667, 0.5, 0.5576], ["C", 0.8333, 0.8333, 0.5576], ["C", 0.6667, 1.0, 0.5576], ["C", 0.8333, 0.3333, 0.5576], ["C", 0.0, 0.6667, 0.5576], ["C", 0.0, 0.1667, 0.5576], ["Si", 0.1667, 0.5, 0.5141], ["Si", 0.3333, 0.8333, 0.5141], ["Si", 0.1667, 1.0, 0.5141], ["Si", 0.3333, 0.3333, 0.5141], ["Si", 0.5, 0.6667, 0.5141], ["Si", 0.5, 0.1667, 0.5141], ["Si", 0.6667, 0.5, 0.5141], ["Si", 0.8333, 0.8333, 0.5141], ["Si", 0.6667, 1.0, 0.5141], ["Si", 0.8333, 0.3333, 0.5141], ["Si", 0.0, 0.6667, 0.5141], ["Si", 0.0, 0.1667, 0.5141], ["C", 0.1667, 0.6667, 0.4996], ["C", 0.3333, 0.0, 0.4996], ["C", 0.1667, 0.1667, 0.4996], ["C", 0.3333, 0.5, 0.4996], ["C", 0.5, 0.8333, 0.4996], ["C", 0.5, 0.3333, 0.4996], ["C", 0.6667, 0.6667, 0.4996], ["C", 0.8333, 0.0, 0.4996], ["C", 0.6667, 0.1667, 0.4996], ["C", 0.8333, 0.5, 0.4996], ["C", 0.0, 0.8333, 0.4996], ["C", 0.0, 0.3333, 0.4996], ["Si", 0.1667, 0.6667, 0.4562], ["Si", 0.3333, 0.0, 0.4562], ["Si", 0.1667, 0.1667, 0.4562], ["Si", 0.3333, 0.5, 0.4562], ["Si", 0.5, 0.8333, 0.4562], ["Si", 0.5, 0.3333, 0.4562], ["Si", 0.6667, 0.6667, 0.4562], ["Si", 0.8333, 0.0, 0.4562], ["Si", 0.6667, 0.1667, 0.4562], ["Si", 0.8333, 0.5, 0.4562], ["Si", 0.0, 0.8333, 0.4562], ["Si", 0.0, 0.3333, 0.4562], ["C", 1.0, 0.5, 0.4419], ["C", 0.1667, 0.8333, 0.4419], ["C", 0.0, 0.0, 0.4419], ["C", 0.1667, 0.3333, 0.4419], ["C", 0.3333, 0.6667, 0.4419], ["C", 0.3333, 0.1667, 0.4419], ["C", 0.5, 0.5, 0.4419], ["C", 0.6667, 0.8333, 0.4419], ["C", 0.5, 1.0, 0.4419], ["C", 0.6667, 0.3333, 0.4419], ["C", 0.8333, 0.6667, 0.4419], ["C", 0.8333, 0.1667, 0.4419], ["Si", 1.0, 0.5, 0.3983], ["Si", 0.1667, 0.8333, 0.3983], ["Si", 0.0, 0.0, 0.3983], ["Si", 0.1667, 0.3333, 0.3983], ["Si", 0.3333, 0.6667, 0.3983], ["Si", 0.3333, 0.1667, 0.3983], ["Si", 0.5, 0.5, 0.3983], ["Si", 0.6667, 0.8333, 0.3983], ["Si", 0.5, 1.0, 0.3983], ["Si", 0.6667, 0.3333, 0.3983], ["Si", 0.8333, 0.6667, 0.3983], ["Si", 0.8333, 0.1667, 0.3983], ["C", 0.1667, 0.6667, 0.3838], ["C", 0.3333, 0.0, 0.3838], ["C", 0.1667, 0.1667, 0.3838], ["C", 0.3333, 0.5, 0.3838], ["C", 0.5, 0.8333, 0.3838], ["C", 0.5, 0.3333, 0.3838], ["C", 0.6667, 0.6667, 0.3838], ["C", 0.8333, 0.0, 0.3838], ["C", 0.6667, 0.1667, 0.3838], ["C", 0.8333, 0.5, 0.3838], ["C", 0.0, 0.8333, 0.3838], ["C", 0.0, 0.3333, 0.3838], ["H", 0.1667, 0.6667, 0.3593], ["H", 0.3333, 0.0, 0.3593], ["H", 0.1667, 0.1667, 0.3593], ["H", 0.3333, 0.5, 0.3593], ["H", 0.5, 0.8333, 0.3593], ["H", 0.5, 0.3333, 0.3593], ["H", 0.6667, 0.6667, 0.3593], ["H", 0.8333, 0.0, 0.3593], ["H", 0.6667, 0.1667, 0.3593], ["H", 0.8333, 0.5, 0.3593], ["H", 0.0, 0.8333, 0.3593], ["H", 0.0, 0.3333, 0.3593], ["Si", 0.0041, 0.504, 0.9998], ["Si", 0.1669, 0.8313, 0.9982], ["Si", 0.9987, 0.0052, 0.9991], ["Si", 0.1715, 0.3395, 0.0006], ["Si", 0.3355, 0.67, 0.0014], ["Si", 0.3351, 0.1703, 0.9994], ["Si", 0.5032, 0.505, 0.001], ["Si", 0.6666, 0.8369, 0.0019], ["Si", 0.5005, 0.001, 0.0004], ["Si", 0.6636, 0.3371, 0.9979], ["Si", 0.8329, 0.6709, 0.0003], ["Si", 0.8351, 0.1696, 0.9999], ["C", 0.1684, 0.6689, 0.0152], ["C", 0.3324, 0.0013, 0.0133], ["C", 0.1677, 0.1693, 0.0137], ["C", 0.3369, 0.5043, 0.0155], ["C", 0.5005, 0.836, 0.0157], ["C", 0.5002, 0.3365, 0.0146], ["C", 0.6677, 0.6703, 0.0156], ["C", 0.8334, 0.0031, 0.0152], ["C", 0.6676, 0.1715, 0.0132], ["C", 0.8337, 0.502, 0.013], ["C", 0.0021, 0.8375, 0.0131], ["C", 0.0019, 0.3361, 0.0141], ["Si", 0.1669, 0.6672, 0.058], ["Si", 0.3328, 0.9999, 0.0572], ["Si", 0.1669, 0.167, 0.0574], ["Si", 0.334, 0.5006, 0.0583], ["Si", 0.5, 0.8337, 0.0584], ["Si", 0.5001, 0.3337, 0.0577], ["Si", 0.6667, 0.6671, 0.0583], ["Si", 0.8335, 0.0006, 0.0581], ["Si", 0.6669, 0.1679, 0.0572], ["Si", 0.8331, 0.5, 0.0571], ["Si", 0.0007, 0.8342, 0.0571], ["Si", 0.0003, 0.3338, 0.0576], ["C", 0.1667, 0.5, 0.0722], ["C", 0.3333, 0.8333, 0.0722], ["C", 0.1667, 1.0, 0.0722], ["C", 0.3333, 0.3333, 0.0722], ["C", 0.5, 0.6667, 0.0722], ["C", 0.5, 0.1667, 0.0722], ["C", 0.6667, 0.5, 0.0722], ["C", 0.8333, 0.8333, 0.0722], ["C", 0.6667, 1.0, 0.0722], ["C", 0.8333, 0.3333, 0.0722], ["C", 0.0, 0.6667, 0.0722], ["C", 0.0, 0.1667, 0.0722], ["Si", 0.1667, 0.5, 0.1157], ["Si", 0.3333, 0.8333, 0.1157], ["Si", 0.1667, 1.0, 0.1157], ["Si", 0.3333, 0.3333, 0.1157], ["Si", 0.5, 0.6667, 0.1157], ["Si", 0.5, 0.1667, 0.1157], ["Si", 0.6667, 0.5, 0.1157], ["Si", 0.8333, 0.8333, 0.1157], ["Si", 0.6667, 1.0, 0.1157], ["Si", 0.8333, 0.3333, 0.1157], ["Si", 0.0, 0.6667, 0.1157], ["Si", 0.0, 0.1667, 0.1157], ["C", 0.1667, 0.6667, 0.1302], ["C", 0.3333, 0.0, 0.1302], ["C", 0.1667, 0.1667, 0.1302], ["C", 0.3333, 0.5, 0.1302], ["C", 0.5, 0.8333, 0.1302], ["C", 0.5, 0.3333, 0.1302], ["C", 0.6667, 0.6667, 0.1302], ["C", 0.8333, 0.0, 0.1302], ["C", 0.6667, 0.1667, 0.1302], ["C", 0.8333, 0.5, 0.1302], ["C", 0.0, 0.8333, 0.1302], ["C", 0.0, 0.3333, 0.1302], ["Si", 0.1667, 0.6667, 0.1736], ["Si", 0.3333, 0.0, 0.1736], ["Si", 0.1667, 0.1667, 0.1736], ["Si", 0.3333, 0.5, 0.1736], ["Si", 0.5, 0.8333, 0.1736], ["Si", 0.5, 0.3333, 0.1736], ["Si", 0.6667, 0.6667, 0.1736], ["Si", 0.8333, 0.0, 0.1736], ["Si", 0.6667, 0.1667, 0.1736], ["Si", 0.8333, 0.5, 0.1736], ["Si", 0.0, 0.8333, 0.1736], ["Si", 0.0, 0.3333, 0.1736], ["C", 1.0, 0.5, 0.1879], ["C", 0.1667, 0.8333, 0.1879], ["C", 0.0, 0.0, 0.1879], ["C", 0.1667, 0.3333, 0.1879], ["C", 0.3333, 0.6667, 0.1879], ["C", 0.3333, 0.1667, 0.1879], ["C", 0.5, 0.5, 0.1879], ["C", 0.6667, 0.8333, 0.1879], ["C", 0.5, 1.0, 0.1879], ["C", 0.6667, 0.3333, 0.1879], ["C", 0.8333, 0.6667, 0.1879], ["C", 0.8333, 0.1667, 0.1879], ["Si", 1.0, 0.5, 0.2315], ["Si", 0.1667, 0.8333, 0.2315], ["Si", 0.0, 0.0, 0.2315], ["Si", 0.1667, 0.3333, 0.2315], ["Si", 0.3333, 0.6667, 0.2315], ["Si", 0.3333, 0.1667, 0.2315], ["Si", 0.5, 0.5, 0.2315], ["Si", 0.6667, 0.8333, 0.2315], ["Si", 0.5, 1.0, 0.2315], ["Si", 0.6667, 0.3333, 0.2315], ["Si", 0.8333, 0.6667, 0.2315], ["Si", 0.8333, 0.1667, 0.2315], ["C", 0.1667, 0.6667, 0.246], ["C", 0.3333, 0.0, 0.246], ["C", 0.1667, 0.1667, 0.246], ["C", 0.3333, 0.5, 0.246], ["C", 0.5, 0.8333, 0.246], ["C", 0.5, 0.3333, 0.246], ["C", 0.6667, 0.6667, 0.246], ["C", 0.8333, 0.0, 0.246], ["C", 0.6667, 0.1667, 0.246], ["C", 0.8333, 0.5, 0.246], ["C", 0.0, 0.8333, 0.246], ["C", 0.0, 0.3333, 0.246], ["H", 0.1667, 0.6667, 0.2705], ["H", 0.3333, 0.0, 0.2705], ["H", 0.1667, 0.1667, 0.2705], ["H", 0.3333, 0.5, 0.2705], ["H", 0.5, 0.8333, 0.2705], ["H", 0.5, 0.3333, 0.2705], ["H", 0.6667, 0.6667, 0.2705], ["H", 0.8333, 0.0, 0.2705], ["H", 0.6667, 0.1667, 0.2705], ["H", 0.8333, 0.5, 0.2705], ["H", 0.0, 0.8333, 0.2705], ["H", 0.0, 0.3333, 0.2705], ["O", 0.1022, 0.0927, 0.7418], ["Ti", 0.5743, 0.0738, 0.8192], ["Ti", 0.8224, 0.0178, 0.8291], ["O", 0.6398, 0.3388, 0.9606], ["Ti", 0.4291, 0.9669, 0.7445], ["O", 0.6319, 0.8074, 0.669], ["O", 0.3494, 0.2801, 0.7815], ["O", 0.3454, 0.8198, 0.9108], ["O", 0.517, 0.2933, 0.7283], ["Ti", 0.8644, 0.6267, 0.8795], ["O", 0.9745, 0.8117, 0.8684], ["O", 0.0144, 0.1933, 0.9049], ["O", 0.4878, 0.508, 0.666], ["O", 0.0541, 0.5485, 0.7994], ["O", 0.8882, 0.0094, 0.7895], ["Ti", 0.5157, 0.8702, 0.9344], ["O", 0.1346, 0.5698, 0.7397], ["Ti", 0.115, 0.1975, 0.6949], ["O", 0.6956, 0.5645, 0.9037], ["O", 0.9964, 0.2427, 0.7183], ["O", 0.1585, 0.3299, 0.6654], ["Ti", 0.9957, 0.1643, 0.7585], ["O", 0.5878, 0.0875, 0.7176], ["Ti", 0.0871, 0.8223, 0.836], ["O", 0.0332, 0.7351, 0.7209], ["O", 0.8168, 0.1714, 0.6697], ["O", 0.6623, 0.837, 0.964], ["O", 0.6407, 0.416, 0.7854], ["O", 0.3255, 0.0418, 0.7258], ["Ta", 0.6911, 0.6923, 0.9331], ["O", 0.6953, 0.7245, 0.7871], ["Ti", 0.3171, 0.2053, 0.7425], ["O", 0.0183, 0.026, 0.6701], ["O", 0.8109, 0.3593, 0.7262], ["O", 0.4253, 0.5896, 0.7259], ["O", 0.5323, 0.2259, 0.8321], ["Ta", 0.3664, 0.1321, 0.8649], ["O", 0.1612, 0.8052, 0.9611], ["O", 0.3715, 0.3764, 0.9133], ["O", 0.8547, 0.5906, 0.7636], ["O", 0.5096, 0.6839, 0.9193], ["Ti", 0.1422, 0.2292, 0.8699], ["Ti", 0.1657, 0.4663, 0.8099], ["O", 0.1651, 0.3947, 0.8476], ["Ti", 0.4834, 0.3, 0.9341], ["O", 0.7093, 0.5702, 0.7159], ["Ti", 0.3488, 0.7917, 0.8689], ["Ti", 0.1298, 0.6527, 0.9338], ["O", 0.5102, 0.515, 0.9626], ["O", 0.0282, 0.5344, 0.6695], ["O", 0.7621, 0.153, 0.8315], ["O", 0.3351, 0.7915, 0.7157], ["Ti", 0.4734, 0.6468, 0.6859], ["O", 0.3228, 0.653, 0.6659], ["Ti", 0.7907, 0.1931, 0.7113], ["Ta", 0.0648, 0.6699, 0.7666], ["O", 0.1963, 0.3643, 0.9636], ["Ti", 0.7729, 0.6025, 0.8023], ["O", 0.2055, 0.1035, 0.8873], ["Ti", 0.4763, 0.3494, 0.8127], ["Ta", 0.7123, 0.8838, 0.7629], ["O", 0.9918, 0.7709, 0.7992], ["Ti", 0.6963, 0.427, 0.7409], ["O", 0.334, 0.162, 0.6668], ["O", 0.6799, 0.9986, 0.9157], ["O", 0.6356, 0.3084, 0.6684], ["O", 0.8128, 0.6766, 0.9633], ["O", 0.9872, 0.0202, 0.9621], ["O", 0.237, 0.9985, 0.8333], ["O", 0.9891, 0.6164, 0.9065], ["O", 0.7977, 0.8473, 0.729], ["O", 0.1764, 0.8273, 0.6663], ["Ti", 0.5739, 0.7211, 0.8268], ["O", 0.6148, 0.9061, 0.8079], ["O", 0.3392, 0.5959, 0.7905], ["O", 0.4885, 0.1979, 0.9017], ["O", 0.8485, 0.7063, 0.6668], ["O", 0.5745, 0.5418, 0.8265], ["O", 0.8445, 0.1662, 0.9625], ["O", 0.0005, 0.0989, 0.847], ["O", 0.5231, 0.8416, 0.753], ["Ti", 0.3368, 0.66, 0.7493], ["O", 0.2595, 0.8194, 0.7706], ["O", 0.4336, 0.6955, 0.8539], ["O", 0.289, 0.3073, 0.7141], ["O", 0.8267, 0.8638, 0.9155], ["O", 0.5171, 0.0737, 0.78], ["O", 0.3419, 0.6705, 0.9635], ["O", 0.8307, 0.5608, 0.8397], ["O", 0.1769, 0.7243, 0.8509], ["O", 0.483, 0.014, 0.6654], ["O", 0.5007, 0.9846, 0.9634], ["Ta", 0.3264, 0.5022, 0.934], ["O", 0.1983, 0.5354, 0.9124], ["O", 0.0866, 0.3109, 0.7845], ["Ti", 0.8631, 0.7376, 0.7073], ["Ti", 0.4824, 0.1559, 0.6892], ["O", 0.7346, 0.835, 0.8482], ["O", 0.0212, 0.5154, 0.9625], ["O", 0.7892, 0.0874, 0.7489], ["Ta", 0.8777, 0.0586, 0.9311], ["Ti", 0.1552, 0.6941, 0.6944], ["O", 0.3479, 0.1822, 0.9617], ["O", 0.4535, 0.9819, 0.8553], ["O", 0.3446, 0.2882, 0.848]]}, "structure_after_r2scan": {"lattice_angstrom": [[9.228, 5.328, 0.0], [-9.228, 5.328, 0.0], [0.0, 0.0, 43.513]], "sites_fractional": [["Si", 0.0026, 0.5011, 0.6312], ["Si", 0.1676, 0.8312, 0.6287], ["Si", 0.0023, 0.0002, 0.6308], ["Si", 0.1666, 0.3324, 0.6284], ["Si", 0.3286, 0.6621, 0.6263], ["Si", 0.3313, 0.1637, 0.6297], ["Si", 0.4973, 0.5006, 0.629], ["Si", 0.6611, 0.8293, 0.6314], ["Si", 0.4957, 0.9974, 0.6284], ["Si", 0.6603, 0.3262, 0.6313], ["Si", 0.8338, 0.6684, 0.631], ["Si", 0.8299, 0.1639, 0.632], ["C", 0.1638, 0.6646, 0.6138], ["C", 0.3308, 0.9988, 0.6144], ["C", 0.1663, 0.1654, 0.615], ["C", 0.3313, 0.4973, 0.6136], ["C", 0.4979, 0.8315, 0.615], ["C", 0.4982, 0.3327, 0.6162], ["C", 0.667, 0.6666, 0.6159], ["C", 0.8313, 0.9971, 0.6177], ["C", 0.6658, 0.1643, 0.6156], ["C", 0.8309, 0.4972, 0.6182], ["C", 0.0004, 0.833, 0.616], ["C", 0.9973, 0.3316, 0.6167], ["Si", 0.1657, 0.6661, 0.5713], ["Si", 0.3325, 0.9998, 0.5715], ["Si", 0.1668, 0.1662, 0.5719], ["Si", 0.3329, 0.4991, 0.5711], ["Si", 0.5002, 0.8334, 0.5717], ["Si", 0.4997, 0.3332, 0.5723], ["Si", 0.6671, 0.667, 0.5724], ["Si", 0.8327, 0.9992, 0.573], ["Si", 0.6669, 0.1665, 0.5723], ["Si", 0.8326, 0.4991, 0.5731], ["Si", 0.0001, 0.8335, 0.5723], ["Si", 0.999, 0.3329, 0.5726], ["C", 0.1667, 0.5, 0.5576], ["C", 0.3333, 0.8333, 0.5576], ["C", 0.1667, 1.0, 0.5576], ["C", 0.3333, 0.3333, 0.5576], ["C", 0.5, 0.6667, 0.5576], ["C", 0.5, 0.1667, 0.5576], ["C", 0.6667, 0.5, 0.5576], ["C", 0.8333, 0.8333, 0.5576], ["C", 0.6667, 1.0, 0.5576], ["C", 0.8333, 0.3333, 0.5576], ["C", 0.0, 0.6667, 0.5576], ["C", 0.0, 0.1667, 0.5576], ["Si", 0.1667, 0.5, 0.5141], ["Si", 0.3333, 0.8333, 0.5141], ["Si", 0.1667, 1.0, 0.5141], ["Si", 0.3333, 0.3333, 0.5141], ["Si", 0.5, 0.6667, 0.5141], ["Si", 0.5, 0.1667, 0.5141], ["Si", 0.6667, 0.5, 0.5141], ["Si", 0.8333, 0.8333, 0.5141], ["Si", 0.6667, 1.0, 0.5141], ["Si", 0.8333, 0.3333, 0.5141], ["Si", 0.0, 0.6667, 0.5141], ["Si", 0.0, 0.1667, 0.5141], ["C", 0.1667, 0.6667, 0.4996], ["C", 0.3333, 0.0, 0.4996], ["C", 0.1667, 0.1667, 0.4996], ["C", 0.3333, 0.5, 0.4996], ["C", 0.5, 0.8333, 0.4996], ["C", 0.5, 0.3333, 0.4996], ["C", 0.6667, 0.6667, 0.4996], ["C", 0.8333, 0.0, 0.4996], ["C", 0.6667, 0.1667, 0.4996], ["C", 0.8333, 0.5, 0.4996], ["C", 0.0, 0.8333, 0.4996], ["C", 0.0, 0.3333, 0.4996], ["Si", 0.1667, 0.6667, 0.4562], ["Si", 0.3333, 0.0, 0.4562], ["Si", 0.1667, 0.1667, 0.4562], ["Si", 0.3333, 0.5, 0.4562], ["Si", 0.5, 0.8333, 0.4562], ["Si", 0.5, 0.3333, 0.4562], ["Si", 0.6667, 0.6667, 0.4562], ["Si", 0.8333, 0.0, 0.4562], ["Si", 0.6667, 0.1667, 0.4562], ["Si", 0.8333, 0.5, 0.4562], ["Si", 0.0, 0.8333, 0.4562], ["Si", 0.0, 0.3333, 0.4562], ["C", 1.0, 0.5, 0.4419], ["C", 0.1667, 0.8333, 0.4419], ["C", 0.0, 0.0, 0.4419], ["C", 0.1667, 0.3333, 0.4419], ["C", 0.3333, 0.6667, 0.4419], ["C", 0.3333, 0.1667, 0.4419], ["C", 0.5, 0.5, 0.4419], ["C", 0.6667, 0.8333, 0.4419], ["C", 0.5, 1.0, 0.4419], ["C", 0.6667, 0.3333, 0.4419], ["C", 0.8333, 0.6667, 0.4419], ["C", 0.8333, 0.1667, 0.4419], ["Si", 1.0, 0.5, 0.3983], ["Si", 0.1667, 0.8333, 0.3983], ["Si", 0.0, 0.0, 0.3983], ["Si", 0.1667, 0.3333, 0.3983], ["Si", 0.3333, 0.6667, 0.3983], ["Si", 0.3333, 0.1667, 0.3983], ["Si", 0.5, 0.5, 0.3983], ["Si", 0.6667, 0.8333, 0.3983], ["Si", 0.5, 1.0, 0.3983], ["Si", 0.6667, 0.3333, 0.3983], ["Si", 0.8333, 0.6667, 0.3983], ["Si", 0.8333, 0.1667, 0.3983], ["C", 0.1667, 0.6667, 0.3838], ["C", 0.3333, 0.0, 0.3838], ["C", 0.1667, 0.1667, 0.3838], ["C", 0.3333, 0.5, 0.3838], ["C", 0.5, 0.8333, 0.3838], ["C", 0.5, 0.3333, 0.3838], ["C", 0.6667, 0.6667, 0.3838], ["C", 0.8333, 0.0, 0.3838], ["C", 0.6667, 0.1667, 0.3838], ["C", 0.8333, 0.5, 0.3838], ["C", 0.0, 0.8333, 0.3838], ["C", 0.0, 0.3333, 0.3838], ["H", 0.1667, 0.6667, 0.3593], ["H", 0.3333, 0.0, 0.3593], ["H", 0.1667, 0.1667, 0.3593], ["H", 0.3333, 0.5, 0.3593], ["H", 0.5, 0.8333, 0.3593], ["H", 0.5, 0.3333, 0.3593], ["H", 0.6667, 0.6667, 0.3593], ["H", 0.8333, 0.0, 0.3593], ["H", 0.6667, 0.1667, 0.3593], ["H", 0.8333, 0.5, 0.3593], ["H", 0.0, 0.8333, 0.3593], ["H", 0.0, 0.3333, 0.3593], ["Si", 0.0049, 0.502, 0.9997], ["Si", 0.1669, 0.8305, 0.9989], ["Si", 0.9988, 0.0021, 0.9995], ["Si", 0.1712, 0.3374, 0.0], ["Si", 0.3346, 0.6675, 0.001], ["Si", 0.3344, 0.1673, 0.9997], ["Si", 0.5026, 0.5037, 0.001], ["Si", 0.6673, 0.8351, 0.0016], ["Si", 0.5011, 0.9994, 0.0004], ["Si", 0.6636, 0.3344, 0.9979], ["Si", 0.8328, 0.6685, 0.0005], ["Si", 0.8359, 0.1675, 0.9995], ["C", 0.1685, 0.6676, 0.0151], ["C", 0.3332, 0.9997, 0.0134], ["C", 0.1677, 0.1678, 0.0135], ["C", 0.336, 0.5022, 0.0151], ["C", 0.5004, 0.8337, 0.0152], ["C", 0.4999, 0.3349, 0.0143], ["C", 0.6677, 0.6685, 0.0154], ["C", 0.8336, 0.0013, 0.015], ["C", 0.6683, 0.1694, 0.013], ["C", 0.8341, 0.5, 0.0126], ["C", 0.0017, 0.8353, 0.0133], ["C", 0.0022, 0.3342, 0.0138], ["Si", 0.167, 0.6669, 0.058], ["Si", 0.3329, 0.9996, 0.0574], ["Si", 0.1668, 0.1668, 0.0574], ["Si", 0.3337, 0.5003, 0.0582], ["Si", 0.4998, 0.8332, 0.0582], ["Si", 0.5, 0.3335, 0.0577], ["Si", 0.6666, 0.6669, 0.0583], ["Si", 0.8334, 0.0002, 0.058], ["Si", 0.6671, 0.1675, 0.0572], ["Si", 0.8332, 0.4995, 0.0571], ["Si", 0.0005, 0.8338, 0.0573], ["Si", 0.0004, 0.3334, 0.0575], ["C", 0.1667, 0.5, 0.0722], ["C", 0.3333, 0.8333, 0.0722], ["C", 0.1667, 1.0, 0.0722], ["C", 0.3333, 0.3333, 0.0722], ["C", 0.5, 0.6667, 0.0722], ["C", 0.5, 0.1667, 0.0722], ["C", 0.6667, 0.5, 0.0722], ["C", 0.8333, 0.8333, 0.0722], ["C", 0.6667, 1.0, 0.0722], ["C", 0.8333, 0.3333, 0.0722], ["C", 0.0, 0.6667, 0.0722], ["C", 0.0, 0.1667, 0.0722], ["Si", 0.1667, 0.5, 0.1157], ["Si", 0.3333, 0.8333, 0.1157], ["Si", 0.1667, 1.0, 0.1157], ["Si", 0.3333, 0.3333, 0.1157], ["Si", 0.5, 0.6667, 0.1157], ["Si", 0.5, 0.1667, 0.1157], ["Si", 0.6667, 0.5, 0.1157], ["Si", 0.8333, 0.8333, 0.1157], ["Si", 0.6667, 1.0, 0.1157], ["Si", 0.8333, 0.3333, 0.1157], ["Si", 0.0, 0.6667, 0.1157], ["Si", 0.0, 0.1667, 0.1157], ["C", 0.1667, 0.6667, 0.1302], ["C", 0.3333, 0.0, 0.1302], ["C", 0.1667, 0.1667, 0.1302], ["C", 0.3333, 0.5, 0.1302], ["C", 0.5, 0.8333, 0.1302], ["C", 0.5, 0.3333, 0.1302], ["C", 0.6667, 0.6667, 0.1302], ["C", 0.8333, 0.0, 0.1302], ["C", 0.6667, 0.1667, 0.1302], ["C", 0.8333, 0.5, 0.1302], ["C", 0.0, 0.8333, 0.1302], ["C", 0.0, 0.3333, 0.1302], ["Si", 0.1667, 0.6667, 0.1736], ["Si", 0.3333, 0.0, 0.1736], ["Si", 0.1667, 0.1667, 0.1736], ["Si", 0.3333, 0.5, 0.1736], ["Si", 0.5, 0.8333, 0.1736], ["Si", 0.5, 0.3333, 0.1736], ["Si", 0.6667, 0.6667, 0.1736], ["Si", 0.8333, 0.0, 0.1736], ["Si", 0.6667, 0.1667, 0.1736], ["Si", 0.8333, 0.5, 0.1736], ["Si", 0.0, 0.8333, 0.1736], ["Si", 0.0, 0.3333, 0.1736], ["C", 1.0, 0.5, 0.1879], ["C", 0.1667, 0.8333, 0.1879], ["C", 0.0, 0.0, 0.1879], ["C", 0.1667, 0.3333, 0.1879], ["C", 0.3333, 0.6667, 0.1879], ["C", 0.3333, 0.1667, 0.1879], ["C", 0.5, 0.5, 0.1879], ["C", 0.6667, 0.8333, 0.1879], ["C", 0.5, 1.0, 0.1879], ["C", 0.6667, 0.3333, 0.1879], ["C", 0.8333, 0.6667, 0.1879], ["C", 0.8333, 0.1667, 0.1879], ["Si", 1.0, 0.5, 0.2315], ["Si", 0.1667, 0.8333, 0.2315], ["Si", 0.0, 0.0, 0.2315], ["Si", 0.1667, 0.3333, 0.2315], ["Si", 0.3333, 0.6667, 0.2315], ["Si", 0.3333, 0.1667, 0.2315], ["Si", 0.5, 0.5, 0.2315], ["Si", 0.6667, 0.8333, 0.2315], ["Si", 0.5, 1.0, 0.2315], ["Si", 0.6667, 0.3333, 0.2315], ["Si", 0.8333, 0.6667, 0.2315], ["Si", 0.8333, 0.1667, 0.2315], ["C", 0.1667, 0.6667, 0.246], ["C", 0.3333, 0.0, 0.246], ["C", 0.1667, 0.1667, 0.246], ["C", 0.3333, 0.5, 0.246], ["C", 0.5, 0.8333, 0.246], ["C", 0.5, 0.3333, 0.246], ["C", 0.6667, 0.6667, 0.246], ["C", 0.8333, 0.0, 0.246], ["C", 0.6667, 0.1667, 0.246], ["C", 0.8333, 0.5, 0.246], ["C", 0.0, 0.8333, 0.246], ["C", 0.0, 0.3333, 0.246], ["H", 0.1667, 0.6667, 0.2705], ["H", 0.3333, 0.0, 0.2705], ["H", 0.1667, 0.1667, 0.2705], ["H", 0.3333, 0.5, 0.2705], ["H", 0.5, 0.8333, 0.2705], ["H", 0.5, 0.3333, 0.2705], ["H", 0.6667, 0.6667, 0.2705], ["H", 0.8333, 0.0, 0.2705], ["H", 0.6667, 0.1667, 0.2705], ["H", 0.8333, 0.5, 0.2705], ["H", 0.0, 0.8333, 0.2705], ["H", 0.0, 0.3333, 0.2705], ["O", 0.1098, 0.0233, 0.7534], ["Ti", 0.5643, 0.0081, 0.8227], ["Ti", 0.8202, 0.9599, 0.8322], ["O", 0.6389, 0.3334, 0.9604], ["Ti", 0.4446, 0.9249, 0.7446], ["O", 0.6316, 0.8106, 0.6692], ["O", 0.362, 0.2285, 0.7855], ["O", 0.3463, 0.8172, 0.9123], ["O", 0.5213, 0.2431, 0.7311], ["Ti", 0.8689, 0.6075, 0.8812], ["O", 0.979, 0.7866, 0.8672], ["O", 0.022, 0.1719, 0.9047], ["O", 0.4863, 0.5191, 0.6662], ["O", 0.0654, 0.4993, 0.8008], ["O", 0.8859, 0.9586, 0.7921], ["Ti", 0.5191, 0.8692, 0.9347], ["O", 0.1434, 0.5137, 0.7418], ["Ti", 0.1423, 0.1838, 0.691], ["O", 0.6999, 0.5559, 0.9044], ["O", 0.0034, 0.176, 0.7182], ["O", 0.1744, 0.3299, 0.6662], ["Ti", 0.0038, 0.1068, 0.76], ["O", 0.5971, 0.0453, 0.7172], ["Ti", 0.0904, 0.778, 0.8363], ["O", 0.0439, 0.6898, 0.7218], ["O", 0.8226, 0.1613, 0.6698], ["O", 0.6641, 0.8343, 0.9635], ["O", 0.6535, 0.3644, 0.7886], ["O", 0.3311, 0.9936, 0.7262], ["Ta", 0.692, 0.684, 0.933], ["O", 0.7027, 0.6702, 0.7894], ["Ti", 0.3119, 0.141, 0.7475], ["O", 0.0255, 0.0173, 0.6683], ["O", 0.8216, 0.3031, 0.7304], ["O", 0.4326, 0.554, 0.7243], ["O", 0.5351, 0.1662, 0.8354], ["Ta", 0.3665, 0.0746, 0.8682], ["O", 0.1629, 0.807, 0.9615], ["O", 0.376, 0.3645, 0.9135], ["O", 0.8625, 0.5394, 0.7643], ["O", 0.5117, 0.6796, 0.9183], ["Ti", 0.1466, 0.1829, 0.871], ["Ti", 0.1767, 0.4157, 0.8099], ["O", 0.1751, 0.3462, 0.8477], ["Ti", 0.4816, 0.2792, 0.9341], ["O", 0.7223, 0.5007, 0.7149], ["Ti", 0.3293, 0.716, 0.8743], ["Ti", 0.1439, 0.6597, 0.9361], ["O", 0.5091, 0.5175, 0.9625], ["O", 0.0299, 0.5243, 0.6687], ["O", 0.7514, 0.0857, 0.8354], ["O", 0.349, 0.745, 0.7144], ["Ti", 0.4707, 0.6567, 0.6878], ["O", 0.3176, 0.6478, 0.664], ["Ti", 0.7993, 0.1424, 0.7121], ["Ta", 0.0743, 0.6163, 0.7669], ["O", 0.1966, 0.361, 0.9625], ["Ti", 0.7829, 0.5555, 0.8035], ["O", 0.2053, 0.0534, 0.8894], ["Ti", 0.4866, 0.2963, 0.8165], ["Ta", 0.715, 0.8307, 0.7652], ["O", 0.0012, 0.7208, 0.799], ["Ti", 0.7043, 0.3693, 0.7443], ["O", 0.3319, 0.1555, 0.668], ["O", 0.6827, 0.9921, 0.915], ["O", 0.6286, 0.2919, 0.6686], ["O", 0.8136, 0.6712, 0.9632], ["O", 0.9873, 0.0108, 0.9622], ["O", 0.2416, 0.952, 0.834], ["O", 0.0023, 0.6133, 0.908], ["O", 0.7951, 0.7794, 0.7317], ["O", 0.1785, 0.8191, 0.6665], ["Ti", 0.5675, 0.6623, 0.8283], ["O", 0.6138, 0.8445, 0.8082], ["O", 0.3536, 0.5441, 0.7911], ["O", 0.4918, 0.1702, 0.9037], ["O", 0.8468, 0.6892, 0.6684], ["O", 0.5767, 0.4884, 0.8289], ["O", 0.8477, 0.1619, 0.962], ["O", 0.0037, 0.0532, 0.8482], ["O", 0.5314, 0.7958, 0.7526], ["Ti", 0.3422, 0.6098, 0.7507], ["O", 0.2691, 0.7638, 0.7695], ["O", 0.4231, 0.6397, 0.8536], ["O", 0.2817, 0.2492, 0.721], ["O", 0.8286, 0.8549, 0.9152], ["O", 0.5158, 0.0161, 0.7819], ["O", 0.3375, 0.6649, 0.9626], ["O", 0.8418, 0.5281, 0.8424], ["O", 0.1737, 0.6763, 0.8528], ["O", 0.4805, 0.0009, 0.6656], ["O", 0.5034, 0.9848, 0.9631], ["Ta", 0.3316, 0.4933, 0.9332], ["O", 0.2239, 0.5458, 0.9076], ["O", 0.0939, 0.2601, 0.7846], ["Ti", 0.863, 0.6774, 0.7095], ["Ti", 0.4841, 0.1403, 0.6902], ["O", 0.7277, 0.7776, 0.8506], ["O", 0.0295, 0.5135, 0.9625], ["O", 0.796, 0.0265, 0.7483], ["Ta", 0.8787, 0.0483, 0.9315], ["Ti", 0.1696, 0.6806, 0.6912], ["O", 0.3437, 0.1722, 0.9618], ["O", 0.444, 0.916, 0.8574], ["O", 0.3498, 0.233, 0.8508]]}, "definitions": "The barrier for holes is the channel's valence edge less the insulator's, and that for electrons is the insulator's conduction edge less the channel's. By our own rule, the glass's valence edge passes over one filled level for every 20 anions, which in oxides usually puts it 0.2 to 0.7 eV under the highest, and with nitrogen can put it further. Its conduction edge passes over up to as many empty levels that are spread over fewer than ten atoms.", "run_times": ["r²SCAN and HSE06 on the channel's crystal (8 atoms): 8 s on 16 vCPUs (Intel Xeon).", "melt, quench and vibrations of the glass with PET-MAD, 6 runs (93 atoms): 1,829 to 2,070 s each on 4 vCPUs (AMD EPYC).", "r²SCAN relaxation of the glass in the DFT code, 6 runs (93 atoms): 192 to 493 s each on 16 vCPUs (AMD EPYC, Intel Xeon).", "levels of the glass in the DFT code, once with HSE06 and twice with dielectric-dependent PBE0, 6 runs (93 atoms): 245 to 669 s each on 16 vCPUs (AMD EPYC, Intel Xeon).", "melt and quench of the insulator on the channel with PET-MAD, 10 runs (273 atoms): 1,350 to 2,821 s each on 16 vCPUs (AMD EPYC).", "r²SCAN relaxation of the stack in the DFT code, 10 runs (369 atoms): 240 to 764 s each on 16 vCPUs (Intel Xeon)."]}